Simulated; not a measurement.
{"title": "First ligand exchange, on α-cristobalite SiO₂(101) with 4.9 single silanols per nm²: SiMe₃(NEt₂) binds at O–H and loses Me as CH₄", "sort": "first ligand exchange", "process": "Steps of this sort occur in an inhibitor's adsorption for area-selective deposition. These molecules and this surface are one of many combinations that were calculated for comparison, and need not be a working process.", "equation": "O–H* + SiMe₃(NEt₂) → O–SiMe₂(NEt₂)* + CH₄", "notation": "A star marks what is bound to the surface. Me is methyl and NEt₂ is diethylamido.", "surface": "α-cristobalite SiO₂(101) with 4.9 single silanols per nm²", "molecules": ["SiMe₃(NEt₂), (diethylamino)trimethylsilane", "CH₄, methane"], "series": [{"series": "on several surfaces: SiMe₃(NEt₂) binds at X–H and loses Me as CH₄", "what_changes": "the surface", "here": "α-cristobalite SiO₂(101) with 4.9 single silanols per nm²"}, {"series": "on α-cristobalite SiO₂(101) with 4.9 single silanols per nm²: Si(NEt₂)L₃ binds at O–H and loses L as HL", "what_changes": "the ligand L", "here": "Me"}, {"series": "on α-cristobalite SiO₂(101) with 4.9 single silanols per nm²: a precursor of Si binds at O–H and loses Me as CH₄", "what_changes": "the rest of the precursor", "here": "SiMe₃(NEt₂)"}, {"series": "on α-cristobalite SiO₂(101) with 4.9 single silanols per nm²: SiMe₃(NEt₂) binds at O–H and loses L as HL", "what_changes": "which ligand L reacts", "here": "Me"}], "method": {"slab": "The slab was cut from the bulk crystal, with two sheets of tetrahedra. Its lowest layers are held at the bulk's places, and their cut bonds are capped with H. Its top was annealed with the learned potential PET-MAD-S 1.6, and r²SCAN+rVV10 then chose among several forms. The cell has r²SCAN+rVV10's own lattice constants. For this record DFT relaxed all but the 40 held atoms of the slab's 112 (Si₃₂H₁₆O₆₄), in a periodic cell of 12.86 by 12.86 Å at 99° (1.63 nm²) that is 27.5 Å high.", "dft": "Plane-wave PAW DFT in our DFT code, with a cutoff of 540 eV (around which the plane waves fade out), the Γ point alone, Gaussian smearing of 0.01 eV and a dipole correction. Each gas is one molecule in a box, at the same cutoff. Structures were converged on r²SCAN+rVV10's own forces, to 0.03 eV/Å unless a doubt says otherwise, by our optimiser, in which a learned potential only chooses the next point. Each energy is then a single point with a search for lower electronic states, magnetic ones included. The values in HSE06-D3(BJ), rev-vdW-DF2, RPBE and ωB97M-V are such single points on r²SCAN+rVV10's structures, and not those methods' own minima or saddles. RPBE has no dispersion term, so can put a state that dispersion binds, as it does a large adsorbed molecule, far too high.", "search": "Paths were searched with the potential PET-MAD (PET-MAD-S 1.6, learned from r²SCAN without spin), with D3(BJ) added. From 8 choices of reacting atoms it relaxed 224 poses with the bonds half made, tried to climb from 32 of them to saddles, and drove the bonds from 20 other starts, and found 48 paths, repeats included. The choices were of these sorts: at an OH bonded to one Si, with that group's own hydrogen; at an OH bonded to one Si, whose proton is passed on by an OH bonded to one Si. A second learned potential made 180 further searches for saddles and relaxed 200 poses of the adsorbed gas. The path that is given began as the second potential's proposal. 8 of the lowest paths were then tried in DFT. The record gives one that runs downhill from the gas if there is one, and otherwise the lowest, preferring those without side reactions. Each saddle has a negative curvature in DFT, and was followed down on both sides. A lower path, or another reaction altogether, may exist. Any barrier between the gas and the path's start wasn't searched for in DFT.", "clusters": "A value “on a cluster” is the slab's in ωB97M-V, plus the named method's less ωB97M-V's on C7H23NOSi2, which is cut from each structure around the reacting atoms, with H on its 3 cut bonds. A gas is its own cluster. Those runs are our DFT code's, all-electron and scalar-relativistic, with the functionals in x2c-TZVPPall with added diffuse functions, and with no counterpoise correction. CCSD(T) is on restricted Hartree–Fock orbitals, with a frozen core and frozen natural orbitals, in x2c-TZVPPall, and MP2 adds the step to x2c-QZVPPall with diffuse functions, without extrapolating. Whatever the cluster leaves out, such as most of a molecule's binding by dispersion, stays the hybrid's. As a test of the cut, the change from r²SCAN+rVV10 to ωB97M-V in the barrier differs by 0.02 eV between cluster and slab, or 1% of that value.", "zero_point_terms": "They are harmonic, from the vibrations of 17 atoms at and around the reacting bonds, with all the others held. Each is for r²SCAN+rVV10's own states, and needn't suit a method whose value is between others. None is given for a value whose free molecule isn't wholly among those atoms.", "warnings": "The optimiser's points go through the program's interface for dynamics, which can warn of a trajectory's energy whenever the search jumps to an unrelated structure. A real change of electronic state at a given structure shows against its single point, and is then listed as a doubt."}, "known_errors": ["This sort of step missed our check against measurements. Against 4 measured apparent activation energies, of silanes with silica's OH and of water with Al–CH₃, with zero-point terms added, r²SCAN+rVV10 was off by 0.27 eV on average (31% of their mean size), and too low in 2. On the same structures the error was 0.26 eV (30%) in HSE06-D3(BJ), 0.28 eV (33%) in rev-vdW-DF2, 0.48 eV (56%) in RPBE. Of 5 differences over 0.3 eV between those cases, r²SCAN+rVV10 had the right sign in 3, and was off by 0.45 eV (55%) on average. One reference was measured in supercritical CO₂, and one is our slope through two measured rates. No barrier of a metal precursor, or on a nitride, was checked. As a rough test of energies, one molecule's ligand exchanges in r²SCAN+rVV10 released this share of a whole cycle's measured heat, which includes the film's condensation: 72% for Al₂O₃.", "In 97 random steps of this kind, searched with one potential, a second search with twice the tries found a path more than 0.1 eV lower, or one with no barrier, in 16, where barriers averaged 0.9 eV. Three slower ones hadn't ended, and neither search can find a mechanism that wasn't among its routes.", "On our structures, mostly of non-metals, VASP's single points repeated 133 of r²SCAN+rVV10's barriers to 0.008 eV on average (1% of their mean size), and 159 reaction energies to 0.012 eV (1%). A finer k-mesh moved such values by under 0.01 eV on average (under 1%), and by 0.17 eV at most.", "Energies are electronic ones, extrapolated to no smearing, with no zero-point, thermal or entropy terms and no spin–orbit coupling. They hold for this slab and coverage, and the slab's size wasn't varied for this case."], "reacting_bonds": {"site_and_mechanism": "at an OH bonded to one Si, with that group's own hydrogen", "bonds_to_form": ["H102–C118", "Si113–O98"], "bonds_to_break": ["O98–H102", "Si113–C118"]}, "outcome": "One saddle was found on the path.", "values": [{"quantity": "barrier", "definition": "The energy of the saddle less that of the path's start.", "eV": {"r²SCAN+rVV10": 1.93, "CCSD(T) on a cluster": 2.04, "HSE06-D3(BJ)": 2.08, "rev-vdW-DF2": 1.82, "RPBE": 2.11, "ωB97M-V": 1.94}, "agreement": "The slab's 4 methods with dispersion span 0.26 eV, or 13% of r²SCAN+rVV10's value.", "zero_point_term_to_add_eV": {"r²SCAN+rVV10": -0.03}}, {"quantity": "saddle's energy from the gas", "definition": "The energy of the saddle less that of the reactants apart. It's negative where the saddle lies below the gas's level.", "eV": {"r²SCAN+rVV10": 0.96, "CCSD(T) on a cluster": 1.08, "HSE06-D3(BJ)": 1.08, "rev-vdW-DF2": 0.94, "RPBE": 2.32, "ωB97M-V": 0.98}, "agreement": "The slab's 4 methods with dispersion agree on the sign, and span 0.14 eV, or 15% of r²SCAN+rVV10's value. RPBE, without dispersion, has the same sign as r²SCAN+rVV10."}, {"quantity": "reverse barrier", "definition": "The energy of the saddle less that of the path's end.", "eV": {"r²SCAN+rVV10": 3.03, "CCSD(T) on a cluster": 3.24, "HSE06-D3(BJ)": 3.21, "rev-vdW-DF2": 2.83, "RPBE": 3.03, "ωB97M-V": 3.1}, "agreement": "The slab's 4 methods with dispersion span 0.38 eV, or 13% of r²SCAN+rVV10's value.", "zero_point_term_to_add_eV": {"r²SCAN+rVV10": -0.03}}, {"quantity": "largest rise", "definition": "Each method's own largest rise from one state to a later one, between the reactants and the products, among the states that it calculated. In r²SCAN+rVV10 it's from the path's start to the saddle.", "eV": {"r²SCAN+rVV10": 1.93, "CCSD(T) on a cluster": 2.04, "HSE06-D3(BJ)": 2.08, "rev-vdW-DF2": 1.82, "RPBE": 2.32, "ωB97M-V": 1.94}, "agreement": "The slab's 4 methods with dispersion span 0.26 eV, or 13% of r²SCAN+rVV10's value.", "zero_point_term_to_add_eV": {"r²SCAN+rVV10": -0.03}}, {"quantity": "adsorption energy", "definition": "The energy of the path's start less that of the reactants apart. It's negative where the gas binds, before it reacts. Only places near the reacting sites were searched.", "eV": {"r²SCAN+rVV10": -0.98, "CCSD(T) on a cluster": -0.95, "HSE06-D3(BJ)": -0.99, "rev-vdW-DF2": -0.88, "RPBE": 0.21, "ωB97M-V": -0.96}, "agreement": "The slab's 4 methods with dispersion agree on the sign, and span 0.11 eV, or 11% of r²SCAN+rVV10's value. RPBE, without dispersion, has the opposite sign to r²SCAN+rVV10."}, {"quantity": "reaction energy", "definition": "The energy of the products apart less that of the reactants apart. It's negative where the step releases energy. The surface after was relaxed from this path's end, and may not be in its lowest form.", "eV": {"r²SCAN+rVV10": -1.85, "CCSD(T) on a cluster": -1.93, "HSE06-D3(BJ)": -1.9, "rev-vdW-DF2": -1.7, "RPBE": -0.83, "ωB97M-V": -1.9}, "agreement": "The slab's 4 methods with dispersion agree on the sign, and span 0.20 eV, or 11% of r²SCAN+rVV10's value. RPBE, without dispersion, has the same sign as r²SCAN+rVV10."}, {"quantity": "reaction energy to the lowest product found", "definition": "The same equation's energy, to the lowest product of a separate search over sites and conformers, which a learned potential proposed and DFT relaxed. No path to that product was calculated. This case's series take this value. Its route or site, before it relaxed: at an OH bonded to one Si, with that group's own hydrogen. In it O105 is bonded to Si81 and Si113; Si113 is bonded to O105, N128, C122 and C114.", "eV": {"r²SCAN+rVV10": -2.09, "HSE06-D3(BJ)": -2.05, "rev-vdW-DF2": -1.96, "RPBE": -1.13, "ωB97M-V": -2.04}, "agreement": "The slab's 4 methods with dispersion agree on the sign, and span 0.13 eV, or 6% of r²SCAN+rVV10's value. RPBE, without dispersion, has the same sign as r²SCAN+rVV10."}, {"quantity": "reaction energy before anything leaves", "definition": "The energy of the path's end less that of the reactants apart.", "eV": {"r²SCAN+rVV10": -2.07, "CCSD(T) on a cluster": -2.16, "HSE06-D3(BJ)": -2.13, "rev-vdW-DF2": -1.89, "RPBE": -0.71, "ωB97M-V": -2.12}, "agreement": "The slab's 4 methods with dispersion agree on the sign, and span 0.24 eV, or 12% of r²SCAN+rVV10's value. RPBE, without dispersion, has the same sign as r²SCAN+rVV10."}, {"quantity": "desorption energy of what leaves", "definition": "The energy of the products apart less that of the path's end. It includes the surface's relaxation afterwards, and no barrier to it was searched for.", "eV": {"r²SCAN+rVV10": 0.22, "CCSD(T) on a cluster": 0.23, "HSE06-D3(BJ)": 0.22, "rev-vdW-DF2": 0.18, "RPBE": -0.12, "ωB97M-V": 0.22}, "agreement": "The slab's 4 methods with dispersion agree on the sign, and span 0.04 eV, or 18% of r²SCAN+rVV10's value. RPBE, without dispersion, has the opposite sign to r²SCAN+rVV10.", "zero_point_term_to_add_eV": {"r²SCAN+rVV10": -0.04}}], "rate_constants": {"about": "log₁₀ of rates in s⁻¹ over one saddle at one site, by harmonic transition-state theory. Each takes its method's energies, and r²SCAN+rVV10's quantum vibrations of the atoms that the zero-point terms cover, with those under 50 cm⁻¹ raised to that. The spread is that of the methods with dispersion. It isn't the whole error, since tunnelling, other paths, anharmonic motion and the other atoms' entropy are left out. None is given where a barrier is too low for the theory, or from a molecule that the method binds by under 3kT. They haven't been checked against measurements, and aren't rates of growth or etching.", "tables": [{"of": "From the path's start over the saddle. The molecule can desorb instead, so this doesn't rank gases by how readily they react.", "rates": [{"celsius": 100, "log10_per_second": {"r²SCAN+rVV10": -13.0, "CCSD(T) on a cluster": -14.4, "HSE06-D3(BJ)": -15.0, "rev-vdW-DF2": -11.5, "RPBE": null, "ωB97M-V": -13.1}, "spread_in_decades": 3.5}, {"celsius": 200, "log10_per_second": {"r²SCAN+rVV10": -7.5, "CCSD(T) on a cluster": -8.6, "HSE06-D3(BJ)": -9.0, "rev-vdW-DF2": -6.3, "RPBE": null, "ωB97M-V": -7.6}, "spread_in_decades": 2.7}, {"celsius": 300, "log10_per_second": {"r²SCAN+rVV10": -3.9, "CCSD(T) on a cluster": -4.8, "HSE06-D3(BJ)": -5.1, "rev-vdW-DF2": -2.9, "RPBE": null, "ωB97M-V": -3.9}, "spread_in_decades": 2.2}, {"celsius": 400, "log10_per_second": {"r²SCAN+rVV10": -1.4, "CCSD(T) on a cluster": -2.1, "HSE06-D3(BJ)": -2.4, "rev-vdW-DF2": -0.5, "RPBE": null, "ωB97M-V": -1.4}, "spread_in_decades": 1.9}]}, {"of": "Backwards from the path's end over the saddle. The molecule can desorb instead, so this doesn't rank gases by how readily they react.", "rates": [{"celsius": 100, "log10_per_second": {"r²SCAN+rVV10": -28.8, "CCSD(T) on a cluster": -31.6, "HSE06-D3(BJ)": -31.2, "rev-vdW-DF2": -26.0, "RPBE": null, "ωB97M-V": -29.8}, "spread_in_decades": 5.6}, {"celsius": 200, "log10_per_second": {"r²SCAN+rVV10": -20.2, "CCSD(T) on a cluster": -22.5, "HSE06-D3(BJ)": -22.2, "rev-vdW-DF2": -18.1, "RPBE": null, "ωB97M-V": -21.0}, "spread_in_decades": 4.4}, {"celsius": 300, "log10_per_second": {"r²SCAN+rVV10": -14.7, "CCSD(T) on a cluster": -16.6, "HSE06-D3(BJ)": -16.3, "rev-vdW-DF2": null, "RPBE": null, "ωB97M-V": -15.3}}, {"celsius": 400, "log10_per_second": {"r²SCAN+rVV10": null, "CCSD(T) on a cluster": -12.4, "HSE06-D3(BJ)": -12.2, "rev-vdW-DF2": null, "RPBE": null, "ωB97M-V": -11.3}}]}]}, "states": {"about": "All of these are r²SCAN+rVV10's, unless a key names another method. An atom's number is its place in the cell, and a bonded neighbour is any atom within about 1.3 times the sum of the covalent radii, which at a saddle can be a mere contact. Energies count from the surface before the step, with any arriving gas far away. An imaginary wavenumber is from DFT's curvature along a direction that the optimiser's model gave, so its size is a lower limit. Stiff vibrations are the harmonic ones above 1300 cm⁻¹, of the atoms around the reacting bonds alone. A slab's gap and edges are those of the whole thin slab at its k-points, surface states and underside included, so they aren't the material's own. Where a molecule has no bound empty level, its LUMO is a state of its box. The dipole is the whole cell's, and is positive where its positive end is on top.", "in_order": [{"state": "the surface before the step", "is": "a minimum", "lengths_Å": {"O98–H102": 0.97}, "stiff_vibrations_per_cm": [3731], "bonded_neighbours_Å": {"O98": "H102 0.97, Si74 1.63", "H102": "O98 0.97"}, "bader_charges_e": {"O98": -1.46, "H102": 0.62}, "gap_eV": {"r²SCAN+rVV10": 6.72, "HSE06-D3(BJ)": 7.77}, "band_edges_from_the_vacuum_eV": {"r²SCAN+rVV10": {"highest_filled": -8.31, "lowest_empty": -1.59}, "HSE06-D3(BJ)": {"highest_filled": -9.17, "lowest_empty": -1.4}}, "dipole_e_Å": -0.08}, {"state": "the arriving gas", "is": "a molecule of SiC₇H₁₉N", "lengths_Å": {"Si113–C118": 1.87}, "bonded_neighbours_Å": {"Si113": "N128 1.73, C122 1.87, C118 1.87, C114 1.88", "C118": "H120 1.09, H119 1.09, H121 1.09, Si113 1.87"}, "bader_charges_e": {"Si113": 3.02, "C118": -0.72}, "homo_lumo_gap_eV": {"r²SCAN+rVV10": 4.64, "HSE06-D3(BJ)": 5.0}}, {"state": "the path's start", "is": "a minimum", "energy_eV": -0.98, "lengths_Å": {"H102–C118": 3.0, "Si113–O98": 3.36, "O98–H102": 1.02, "Si113–C118": 1.87}, "bonded_neighbours_Å": {"O98": "H102 1.02, Si74 1.61", "H102": "O98 1.02", "Si113": "N128 1.77, C122 1.86, C114 1.87, C118 1.87", "C118": "H119 1.09, H121 1.09, H120 1.09, Si113 1.87"}, "bader_charges_e": {"O98": -1.52, "H102": 0.62, "Si113": 3.0, "C118": -0.75, "sum over the atoms from the gas": 0.1}, "gap_eV": {"r²SCAN+rVV10": 4.69, "HSE06-D3(BJ)": 5.52}, "dipole_e_Å": 0.37}, {"state": "the saddle", "is": "a saddle", "energy_eV": 0.96, "lengths_Å": {"H102–C118": 1.13, "Si113–O98": 2.96, "O98–H102": 1.85, "Si113–C118": 2.49}, "angles_deg": {"O98–H102–C118": 154, "Si113–C118–H102": 53, "H102–O98–Si113": 42, "C118–Si113–O98": 64}, "imaginary_wavenumber_per_cm": 56, "bonded_neighbours_Å": {"O98": "Si74 1.57", "H102": "C118 1.13", "Si113": "N128 1.67, C122 1.83, C114 1.86", "C118": "H119 1.09, H121 1.09, H120 1.09, H102 1.13"}, "bader_charges_e": {"O98": -1.59, "H102": 0.06, "Si113": 2.9, "C118": -0.17}, "gap_eV": {"r²SCAN+rVV10": 4.56, "HSE06-D3(BJ)": 5.57}, "dipole_e_Å": 1.13}, {"state": "the path's end", "is": "a minimum", "energy_eV": -2.07, "lengths_Å": {"H102–C118": 1.09, "Si113–O98": 1.66, "O98–H102": 4.51, "Si113–C118": 5.35}, "bonded_neighbours_Å": {"O98": "Si74 1.60, Si113 1.66", "H102": "C118 1.09", "Si113": "O98 1.66, N128 1.71, C114 1.86, C122 1.87", "C118": "H119 1.09, H120 1.09, H102 1.09, H121 1.09"}, "bader_charges_e": {"O98": -1.7, "H102": 0.01, "Si113": 3.12, "C118": -0.01}, "gap_eV": {"r²SCAN+rVV10": 3.98, "HSE06-D3(BJ)": 4.84}, "dipole_e_Å": 0.21}, {"state": "the surface after the step", "is": "a minimum", "lengths_Å": {"Si113–O98": 1.67}, "bonded_neighbours_Å": {"O98": "Si74 1.60, Si113 1.67", "Si113": "O98 1.67, N128 1.71, C114 1.86, C122 1.87"}, "bader_charges_e": {"O98": -1.7, "Si113": 3.12}, "gap_eV": {"r²SCAN+rVV10": 4.02, "HSE06-D3(BJ)": 4.88}, "band_edges_from_the_vacuum_eV": {"r²SCAN+rVV10": {"highest_filled": -5.28, "lowest_empty": -1.27}, "HSE06-D3(BJ)": {"highest_filled": -5.96, "lowest_empty": -1.08}}, "dipole_e_Å": 0.18}, {"state": "the leaving gas", "is": "a molecule of CH₄", "lengths_Å": {"H102–C118": 1.09}, "bonded_neighbours_Å": {"H102": "C118 1.09", "C118": "H120 1.09, H119 1.09, H121 1.09, H102 1.09"}, "bader_charges_e": {"H102": -0.01, "C118": 0.02}, "homo_lumo_gap_eV": {"r²SCAN+rVV10": 9.74, "HSE06-D3(BJ)": 10.18}}]}, "structures": {"about": "Positions in Å of the reacting groups and the atoms that hold them, with the vacuum along +z. The slab is periodic in its plane, so two bonded atoms may be printed a cell apart. The minima and saddles are r²SCAN+rVV10's.", "the path's start": "Si74 1.19 10.63 12.39; O98 1.36 11.33 13.82; H102 1.13 10.81 14.67; Si113 0.20 11.51 16.97; C114 -0.41 11.15 18.71; H115 0.27 10.47 19.23; H116 -1.40 10.70 18.71; H117 -0.46 12.07 19.29; C118 1.78 12.50 17.06; H119 2.43 12.18 17.88; H120 2.35 12.44 16.14; H121 1.55 13.56 17.24; C122 -1.10 12.44 16.01; H123 -0.80 12.50 14.96; H124 -1.20 13.45 16.41; H125 -2.09 11.97 16.04; C126 2.27 8.23 15.69; C127 1.63 9.20 16.66; N128 0.58 10.04 16.05; C129 -0.52 9.28 15.43; C130 -1.24 8.29 16.34; H131 3.11 7.72 16.18; H132 1.58 7.47 15.34; H133 2.67 8.76 14.82; H134 1.23 8.65 17.52; H135 2.39 9.88 17.06; H136 -1.24 10.00 15.03; H137 -0.12 8.74 14.56; H138 -0.58 7.48 16.66; H139 -1.64 8.78 17.22; H140 -2.07 7.84 15.79", "the saddle": "Si74 1.12 10.77 12.45; O98 1.13 11.64 13.76; H102 2.00 11.99 15.35; Si113 0.59 11.37 16.66; C114 1.12 11.68 18.42; H115 2.12 11.34 18.65; H116 0.42 11.16 19.07; H117 1.07 12.75 18.65; C118 2.65 12.62 16.04; H119 3.33 12.03 16.65; H120 3.22 13.10 15.24; H121 2.15 13.40 16.60; C122 -0.76 12.45 16.06; H123 -0.96 12.28 15.00; H124 -0.49 13.50 16.19; H125 -1.67 12.26 16.64; C126 2.47 8.23 15.89; C127 1.48 8.78 16.89; N128 0.54 9.75 16.31; C129 -0.31 9.22 15.23; C130 -1.24 8.12 15.70; H131 3.22 7.62 16.40; H132 1.99 7.59 15.14; H133 2.98 9.03 15.36; H134 0.91 7.97 17.35; H135 2.01 9.28 17.70; H136 -0.89 10.05 14.82; H137 0.32 8.86 14.41; H138 -0.70 7.22 16.01; H139 -1.87 8.46 16.53; H140 -1.89 7.84 14.88", "the path's end": "Si74 1.17 10.60 12.43; O98 1.26 11.22 13.90; H102 4.51 13.85 15.58; Si113 0.81 11.13 15.50; C114 2.18 11.90 16.49; H115 3.16 11.49 16.23; H116 2.02 11.77 17.56; H117 2.21 12.97 16.29; C118 4.59 14.91 15.36; H119 5.60 15.25 15.60; H120 4.40 15.09 14.31; H121 3.88 15.48 15.97; C122 -0.74 12.18 15.62; H123 -1.57 11.77 15.04; H124 -0.47 13.16 15.23; H125 -1.06 12.28 16.66; C126 2.23 7.71 15.85; C127 1.51 8.73 16.72; N128 0.51 9.53 16.02; C129 -0.60 8.78 15.43; C130 -1.42 7.99 16.45; H131 3.00 7.19 16.42; H132 1.55 6.96 15.44; H133 2.73 8.21 15.01; H134 1.03 8.21 17.56; H135 2.24 9.41 17.16; H136 -1.27 9.49 14.93; H137 -0.24 8.10 14.65; H138 -0.84 7.18 16.89; H139 -1.77 8.64 17.25; H140 -2.28 7.54 15.96"}, "run_times": ["search for the step's paths with the learned potential PET-MAD and D3(BJ) (140 atoms): 4,709 s on 16 vCPUs (Intel Xeon).", "first guesses at the step's saddles with the learned potential PET-MAD and D3(BJ) (140 atoms): 554 s on 16 vCPUs (AMD EPYC).", "searches for saddles and their ends with a learned potential, and not DFT, 3 runs (140 atoms): 74 to 429 s each on one shared H100.", "turning groups about their bonds, with no energies: 2 s on 4 vCPUs (Intel Xeon).", "relaxations with a learned potential, and not DFT, 2 runs (135 to 140 atoms): 39 to 45 s each on one shared H100.", "checks of the proposed structures with the learned potential PET-MAD and D3(BJ), 2 runs (140 atoms): 43 to 343 s each on 8 vCPUs (AMD EPYC, Intel Xeon).", "r²SCAN+rVV10 relaxation in our DFT code, with the learned potential PET-MAD choosing the steps, 11 runs (112 to 140 atoms): 40 to 164 s each on 16 vCPUs (AMD EPYC, AMD EPYC 9755, Intel Xeon).", "r²SCAN+rVV10 single point in our DFT code, with a search for lower electronic states, 14 runs (112 to 140 atoms): 43 to 238 s each on 16 vCPUs (AMD EPYC, Intel Xeon).", "r²SCAN+rVV10 relaxation of a molecule in our DFT code, with the learned potential PET-MAD choosing the steps, 3 runs (5 to 28 atoms): 22 to 74 s each on 8 vCPUs (AMD EPYC, AMD EPYC 9755).", "r²SCAN+rVV10 single point of a molecule in our DFT code, with a search for lower electronic states, 3 runs (5 to 28 atoms): 19 to 44 s each on 8 vCPUs (AMD EPYC, AMD EPYC 9755).", "r²SCAN+rVV10 search for saddles and their ends in our DFT code, with the learned potential PET-MAD choosing the steps (140 atoms): 9,698 s on 16 vCPUs (Intel Xeon).", "search for the lowest product with the learned potential PET-MAD and D3(BJ) (140 atoms): 928 s on 16 vCPUs (AMD EPYC).", "rev-vdW-DF2 single point in our DFT code, with a search for lower electronic states, 2 runs (112 to 135 atoms): 34 to 68 s each on 16 vCPUs (AMD EPYC, Intel Xeon).", "RPBE single point in our DFT code, with a search for lower electronic states, 2 runs (112 to 135 atoms): 29 to 50 s each on 16 vCPUs (AMD EPYC, Intel Xeon).", "HSE06-D3(BJ) single point in our DFT code, with a search for lower electronic states (135 atoms): 538 s on 16 vCPUs (Intel Xeon).", "ωB97M-V single point in our DFT code, with a search for lower electronic states (135 atoms): 1,371 s on 16 vCPUs (AMD EPYC 9755).", "rev-vdW-DF2 single point of a molecule in our DFT code, with a search for lower electronic states, 2 runs (5 to 28 atoms): 17 to 60 s each on 8 vCPUs (AMD EPYC).", "RPBE single point of a molecule in our DFT code, with a search for lower electronic states, 2 runs (5 to 28 atoms): 7 to 25 s each on 8 vCPUs (AMD EPYC).", "HSE06-D3(BJ) single point of a molecule in our DFT code, with a search for lower electronic states (28 atoms): 13 s on one H200.", "ωB97M-V single point of a molecule in our DFT code, with a search for lower electronic states (28 atoms): 16 s on one H200.", "HSE06-D3(BJ) single point of a molecule in our DFT code, with a search for lower electronic states (5 atoms): 14 s on 8 vCPUs (AMD EPYC).", "ωB97M-V single point of a molecule in our DFT code, with a search for lower electronic states (5 atoms): 47 s on 8 vCPUs (AMD EPYC).", "HSE06-D3(BJ) single point in our DFT code, with a search for lower electronic states (112 atoms): 18 s on one H200.", "ωB97M-V single point in our DFT code, with a search for lower electronic states (112 atoms): 29 s on one H200.", "rev-vdW-DF2 single points on 4 structures in our DFT code, with a search for lower electronic states (140 atoms): 219 s on 16 vCPUs (AMD EPYC).", "RPBE single points on 4 structures in our DFT code, with a search for lower electronic states (140 atoms): 200 s on 16 vCPUs (Intel Xeon Platinum 8488C).", "HSE06-D3(BJ) single points on 4 structures in our DFT code, with a search for lower electronic states (140 atoms): 686 s on 16 vCPUs (AMD EPYC).", "ωB97M-V single points on 4 structures in our DFT code, with a search for lower electronic states (140 atoms): 2,259 s on 16 vCPUs (AMD EPYC).", "r²SCAN+rVV10 force constants by finite differences in our DFT code, 5 runs (112 to 140 atoms): 118 to 1,736 s each on 16 vCPUs (AMD EPYC, Intel Xeon, Intel Xeon 6975P-C).", "r²SCAN+rVV10 force constants by finite differences in our DFT code, 2 runs (5 to 28 atoms): 91 to 962 s each on 8 vCPUs (AMD EPYC).", "single points of a molecule or a capped cluster in HSE06-D3(BJ), ωB97M-V, r²SCAN+rVV10, in a triple-zeta basis, in our DFT code, 7 runs (5 to 34 atoms): 4 to 74 s each on 8 vCPUs (AMD EPYC, AMD EPYC 9755).", "CCSD(T) of a molecule or a capped cluster in a triple-zeta basis, with MP2 in a quadruple-zeta one, in our DFT code, 2 runs (5 to 6 atoms): 5 to 8 s each on 8 vCPUs (AMD EPYC).", "CCSD(T) of a molecule or a capped cluster in a triple-zeta basis, with MP2 in a quadruple-zeta one, in our DFT code (28 atoms): 304 s on 16 vCPUs (AMD EPYC).", "CCSD(T) of a molecule or a capped cluster in a triple-zeta basis, with MP2 in a quadruple-zeta one, in our DFT code, 4 runs (29 to 34 atoms): 239 to 512 s each on 32 vCPUs (AMD EPYC 9755)."]}